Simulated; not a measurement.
{"formula": "FeS2", "space_group": "Pa-3", "property": "the electronic and static permittivities, Born charges and optical vibrations at Γ", "method": {"name": "the dielectric response, starting from the crystal as relaxed in PBE", "program": "our DFT code", "run_in": "PBE", "as_run": ["Our DFT code calculated the response to a field and the vibrations at Γ by perturbation theory in PBE, for the relaxed crystal."], "by_quantity": ["birefringence: PBE, of the electrons alone, at long wavelengths; in size", "refractive index: PBE, of the electrons alone, at long wavelengths"], "in_general": "Perturbation theory gives the electronic permittivity and, except in most magnets, the Born charges. Where it can't take the ground state's functional, another stands in. Harmonic vibrations give the ions' part. Against measurements, r²SCAN's electronic permittivity was typically 5% off (HSE06's 2%), at worst 31% high or 66% low, and the top frequency 3%. Across 120 crystals, r²SCAN's static permittivity was typically 4% off below 20, and 21% above. Our DFT code gives the electrons' response and force constants. A repeat uses VASP. Our own scripts take slopes where runs give only forces or Berry phases, impose symmetry and sum rules, find the modes, and apply Gonze and Lee's formulas.", "caveats": ["In our tests r²SCAN's ε∞ was 7% above measurement in GaAs, but 29% in Cu₂O, whose band edge has d states."]}, "notes": ["Our DFT code calculated the response to a field and the vibrations at Γ by perturbation theory in PBE, for the relaxed crystal."], "caution": "Some of these results are doubtful; see the notes after them.", "structure": {"cell": {"a": 5.403}, "sites": [["Fe", "4a", 0, 0, 0], ["S", "8c", 0.3826, 0.3826, 0.3826]], "relaxed_in": "PBE", "starting_structure": "a measured one from the Crystallography Open Database"}, "values": {"electronic_permittivity": 20.39, "static_permittivity": 27.1, "refractive_index": 4.516, "birefringence": 0, "lowest_optical_vibration_at_Γ_in_cm⁻¹": 213, "highest_vibration_at_Γ_without_the_longitudinal_shift_in_cm⁻¹": 421, "highest_vibration_at_Γ_with_the_longitudinal_shift_in_cm⁻¹": 441}, "notes_on_the_results": {"notes": ["Electronic permittivity ε∞, with the ions held: 20.39. Well below the gap and above the vibrations, the mean gives a refractive index of 4.516. In PBE, whose gaps are usually too narrow, the least direct gap is only 0.44 eV, so the index and the figures that follow from it may be too large. In our tests r²SCAN's ε∞ was 7% above measurement in GaAs, but 29% in Cu₂O, whose band edge has d states.", "Born charges in e, as means over directions: Fe −4.77 (principal values −5.30, −4.50 and −4.50), S +2.38.", "Static permittivity, with the ions free and the cell held: 27.1. Of the 6.73 that the ions add to the mean, 5.28 comes from the vibration at 389 cm⁻¹ (kinetic energy 53% Fe and 47% S) and 0.56 from that at 341 cm⁻¹ (55% S and 45% Fe). The lowest vibration that adds 0.1 or more is at 213 cm⁻¹ (62% Fe and 38% S), and adds 0.15. The polar vibrations' mean frequency, weighted by what each adds and taken over inverse squares, is 368 cm⁻¹.", "Optical vibrations at Γ, without the longitudinal shift, in cm⁻¹: 213, 213* (×3), 239 (×2), 285* (×3), 328, 333 (×2), 339 (×3), 341* (×3), 362 (×2), 364, 366* (×3), 380 (×3), 389* (×3), 421 (×3). Those marked * are infrared-active. The lowest one's kinetic energy is 68% Fe and 32% S, and the highest one's 100% S. With the field that a long polar wave brings, the highest frequency in any direction is 441 cm⁻¹, and that vibration's kinetic energy is 54% Fe and 46% S."], "on_the_method": {"caveats": ["In PBE, whose gaps are usually too narrow, the least direct gap is only 0.44 eV, so the index and the figures that follow from it may be too large."]}}, "run_times": {"this_calculation": ["Our DFT code, PBE DFPT Γ-point phonons, permittivity and Born charges with their ground state (12 atoms, 250 k-points, 360-point k-mesh for the field's response in a reduced basis): 4.0 min on 16 vCPUs (Intel Xeon)."]}}